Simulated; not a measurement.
{"formula": "CsAlF4", "space_group": "I4/mcm", "property": "spin–orbit splittings at the band edges", "method": {"name": "r²SCAN with spin–orbit coupling", "program": "dft", "known_error": "In our tests on 11 semiconductors with no atom heavier than tellurium, r²SCAN's split-off energies were typically 5% under the measured ones (in Carrier and Wei, arXiv:cond-mat/0403409), while its gaps are usually too narrow, and its spin splittings have had only one test against measurement (Sakano et al., arXiv:1205.3005)."}, "notes": ["The bands, and so the gap, were made self-consistent with spin–orbit coupling, with no atom moved.", "The crystal has an inversion, which with time reversal keeps every level twofold, so no band's spins are split.", "Coordinates of k are in the reciprocal axes of the conventional cell.", "The remaining notes are on the crystal's structure and ground state.", "A measured crystal that otherwise matches it is reported with a distortion to a lower symmetry, which the calculated one lacks.", "A real form can lie above another if it is made at high pressure or temperature. DFT can also misrank two forms, as r²SCAN puts rutile above anatase, and hcp Co above bcc.", "The gap of a halide in r²SCAN is typically 25 to 35% too narrow, by our tests."], "structure": {"cell": {"a": 11.817, "c": 13.372}, "sites": [["Cs", "4a", 0, 0, 0.25], ["Cs", "16l", 0.1601, 0.6601, 0.1831], ["Al", "4d", 0, 0.5, 0], ["Al", "16k", 0.0756, 0.2083, 0], ["F", "8g", 0, 0.5, 0.1311], ["F", "8h", 0.2839, 0.7839, 0], ["F", "16k", 0.0005, 0.6548, 0], ["F", "16k", 0.0681, 0.8572, 0], ["F", "32m", 0.0773, 0.2098, 0.1314]], "relaxed_in": "r²SCAN", "starting_structure": "a measured one from the Crystallography Open Database"}, "values": {"r²SCAN_gap_without_the_coupling_eV": 8.1, "r²SCAN_gap_with_the_coupling_eV": 8.09, "valence_top_at": "zone-boundary point k = (0, 0, 1)", "conduction_bottom_at": "Γ", "valence_spin_splitting_meV": 0, "valence_spin_splitting_coefficient_α_eV_Å": 0, "conduction_spin_splitting_meV": 0, "conduction_spin_splitting_coefficient_α_eV_Å": 0}, "ground_state": {"method": "r²SCAN", "program": "dft", "energy_above_hull_meV_per_atom": 8, "magnetic_order": "none"}, "notes_on_the_results": {"notes": ["Without the coupling, neither edge is a threefold level that lies clear of the other bands, so no split-off energy is given.", "The remaining notes are on the crystal's structure and ground state.", "The crystal's relaxation began in space group I-4c2 with 60 atoms in the primitive cell, and ended within 0.03 Å of the higher symmetry of space group I4/mcm.", "The crystal lies 8 meV per atom above another structure of this formula, a measured one (COD 7221224) in space group P-62m."]}, "run_times": {"this_property": ["r²SCAN+SOC single point with band energies (60 atoms, 16 k-points, with a search for the band edges over many further k-points): 78 s on 16 vCPUs (Intel Xeon)."]}}